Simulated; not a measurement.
{"material": "amorphous Si₆₈Al₁₈Ca₁₄ oxynitride with 25% N", "family": "silicate glasses and oxynitrides", "design": {"base": "Si", "second": "Al", "second_percent": 18, "third": "Ca", "third_percent": 14, "fourth": null, "fourth_percent": 0, "nitrogen": 25}, "nominal_atomic_percent": {"Al": 6.99, "Ca": 5.44, "N": 15.28, "O": 45.85, "Si": 26.42}, "method": "The learned potential PET-MAD-S 1.6 cooled 6 melts of about 99 atoms (starting temperature 3600 to 4400 K) at 79 to 96 K/ps, with its pressure corrected to DFT's, to 45% of their starting temperature, and then to 300 K in a few ps. r²SCAN+rVV10 then relaxed each glass's atoms and volume at 0 K. Springs kept the hot anions from pairing. So fast a quench leaves more disorder than a real glass has, and the composition may really crystallise or unmix. VASP then calculated the cells in r²SCAN+rVV10 at one k-point, without spin. A cell counts as relaxed if no force is over 0.15 eV/Å. A learned potential proposes how the ions follow a strain or a field, and directions in which it slides are pinned. That can leave one cell's modulus a fifth too high. The moduli are Voigt's averages, an upper bound. Neighbours are counted within 1.32 times the cation's usual distance to its three nearest anions, and their means are over the cations. The mean bond length averages each kind of bond's median. The formation energy is from the elements' crystals and molecules, whose runs had their own cutoff and k-meshes, with no correction. The electrons' responses are plain r²SCAN's. The spectrum is of independent electrons on a finer mesh, with the empty bands raised by HSE06's shift. Tauc's line is fitted where α is 30,000 to 200,000 per cm, and no gap is given where it ends well below the cells' lowest transitions. The index is at 633 nm, from ε∞ in a finite field, with that spectrum's dispersion.", "check_against_measurements": {"summary": "Against measurements on dense films and bulk glasses of oxides and oxynitrides, this method's mean error, and its root-mean-square error in a change, were: density 1% low and 5% (45 cases); Young's modulus 18% low and 21% (29 cases); index 1% high and 3% (34 cases); dielectric constant κ 3% low and 37% (76 cases); Tauc gap 13% low and 23% (31 cases, and 1 with no value). Over amorphous materials of all sorts, they were 1% high and 2% for 50 bond lengths, and 1% high and 13% for 53 coordination numbers. No formation energy or thermal conductivity was compared.", "properties": {"density": {"bar": "met", "least_change_taken_as_resolved": "12%"}, "Young's modulus": {"bar": "missed, with an error in a change of 21% (23% among films), against a bar of 11% and 64% for predicting no change", "least_change_taken_as_resolved": "26%"}, "refractive index": {"bar": "missed, with an error in a change of 4.1% among films, against a bar of 3.5% and 19% for predicting no change", "least_change_taken_as_resolved": "7%"}, "dielectric constant κ": {"bar": "missed, with an error in a change of 37% (45% among films), against a bar of 15% and 90% for predicting no change", "least_change_taken_as_resolved": "57%"}, "Tauc gap": {"bar": "missed, with an error in a change of 23%, against a bar of 9% and 39% for predicting no change", "least_change_taken_as_resolved": "26%"}, "mean bond length": {"bar": "missed, with an error in a change of 2.7% among films, against a bar of 2% and 22% for predicting no change", "least_change_taken_as_resolved": "4%"}, "mean coordination number": {"bar": "missed, with an error in a change of 13% (15% among films), against a bar of 10% and 69% for predicting no change", "least_change_taken_as_resolved": "17%"}}}, "density_g_per_cm3": {"mean": 2.787, "standard_error": 0.032, "cells": 6}, "youngs_modulus_gpa": {"mean": 121.485, "standard_error": 5.731, "cells": 6}, "refractive_index": {"mean": 1.689, "standard_error": 0.009, "cells": 4}, "static_dielectric_constant": {"mean": 7.021, "standard_error": 0.324, "cells": 4}, "tauc_gap_ev": {"mean": 5.847, "standard_error": 0.039, "cells": 4}, "mean_coordination": {"mean": 4.404, "standard_error": 0.046, "cells": 6}, "mean_bond_length_angstrom": {"mean": 1.851, "standard_error": 0.009, "cells": 6}, "formation_energy_ev_per_atom": {"mean": -2.558, "standard_error": 0.01, "cells": 6}, "reuss_lower_bound_on_youngs_modulus_gpa": 114.292, "neighbours": {"Al": {"N": {"number": 1.071, "median_distance_angstrom": 1.866}, "O": {"number": 3.262, "median_distance_angstrom": 1.794}}, "Ca": {"N": {"number": 1.0, "median_distance_angstrom": 2.528}, "O": {"number": 5.438, "median_distance_angstrom": 2.44}}, "N": {"Al": {"number": 0.5, "median_distance_angstrom": 1.866}, "Ca": {"number": 0.356, "median_distance_angstrom": 2.528}, "Si": {"number": 2.4, "median_distance_angstrom": 1.719}}, "O": {"Al": {"number": 0.504, "median_distance_angstrom": 1.794}, "Ca": {"number": 0.64, "median_distance_angstrom": 2.44}, "Si": {"number": 1.504, "median_distance_angstrom": 1.633}}, "Si": {"N": {"number": 1.385, "median_distance_angstrom": 1.719}, "O": {"number": 2.622, "median_distance_angstrom": 1.633}}}, "spectrum": {"note": "Near and below the gap it includes the defect states that so fast a quench leaves.", "photon_energy_ev": [4.8, 5.3, 5.8, 6.3, 6.8, 7.3, 7.8, 8.3, 8.8], "epsilon_2": [0.003, 0.017, 0.051, 0.101, 0.256, 0.561, 0.926, 1.318, 1.734]}, "notes_on_the_results": {"remarks": ["HSE06's highest filled and lowest empty levels at Γ, which may be a defect's, lie 4.83, 4.98, 4.89, 4.52 eV apart in the cells. It puts the six levels on each side of the gap 1.05 eV further apart, on average, than r²SCAN does.", "Tauc's line is fitted to the cells' mean r²SCAN spectrum of independent electrons, raised by that much, where α is 30,000 to 200,000 cm⁻¹. α first reaches 10,000 cm⁻¹ at 5.95 eV and 100,000 cm⁻¹ at 7.30 eV.", "The cells' own indices are 1.670, 1.702, 1.707, 1.679, and those cells' mean density is 2.776 g/cm³."]}, "run_times": ["melt and quench on the learned potential PET-MAD-S 1.6 (with VASP's single points, to correct its pressure), 6 runs (98 to 100 atoms): 6,333 to 6,949 s each on 4 vCPUs (AMD EPYC).", "r²SCAN+rVV10 relaxation in VASP, 6 runs (98 to 100 atoms): 229 to 389 s each on 16 vCPUs (AMD EPYC, Intel Xeon).", "r²SCAN response to a field in VASP, 4 runs (98 to 100 atoms): 614 to 1,574 s each on 16 vCPUs (AMD EPYC, Intel Xeon).", "r²SCAN+rVV10 force constants in VASP, 4 runs (98 to 100 atoms): 421 to 606 s each on 16 vCPUs (AMD EPYC).", "r²SCAN+rVV10 elastic constants in VASP, 6 runs (98 to 100 atoms): 669 to 1,050 s each on 16 vCPUs (AMD EPYC, Intel Xeon).", "HSE06 levels in VASP, 4 runs (98 to 100 atoms): 99 to 232 s each on 16 vCPUs (AMD EPYC, Intel Xeon).", "r²SCAN optical spectrum in VASP, 4 runs (98 to 100 atoms): 472 to 633 s each on 16 vCPUs (AMD EPYC)."]}